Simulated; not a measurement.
{"title": "CH₃* + H* → CH₂* + H₂(g), at an atom of a step's edge and a top atom bonded to it (C–CH₃ and Si–H) on otherwise H-covered 4H-SiC(0001) with bilayer steps", "sort": "elimination from an adsorbed fragment", "process": "epitaxy on 4H-SiC from the vapour, or its doping, pretreatment or contamination", "equation": "CH₃* + H* → CH₂* + H₂(g)", "surface": "H-covered 4H-SiC(0001) with bilayer steps: the face that ends in Si, with a strip of the top bilayer, four zigzag chains wide, that runs along ⟨11-20⟩ and repeats every eight. The slab is two atomic layers thinner between the strips. The site is at the edge that ends in atoms with one dangling bond each. At the other edge, a top atom of Si is bonded to the lower terrace, and one of C bears two H. The terraces are far narrower than an off-axis wafer's, and only one of the polytype's two sorts of bilayer is on top. Each dangling bond bears H, except at the reacting site. The site is an atom of a step's edge and a top atom bonded to it (C and Si), of which the first bears CH₃ and the second H. In the equation, * marks a group on the surface.", "series": [{"series": "elimination from an adsorbed fragment, as the site changes (reaction: CH₃* + H* → CH₂* + H₂(g); crystal: 4H-SiC; face: (0001) with bilayer steps; cover of the other sites: H)", "what_changes": "the site", "here": "at an atom of a step's edge and a top atom bonded to it (C–CH₃ and Si–H)"}, {"series": "elimination from an adsorbed fragment, as the reaction changes (crystal: 4H-SiC; face: (0001) with bilayer steps; cover of the other sites: H; site: an atom of a step's edge and a top atom bonded to it)", "what_changes": "the reaction", "here": "CH₃* + H* → CH₂* + H₂(g), at an atom of a step's edge and a top atom bonded to it (C–CH₃ and Si–H)"}, {"series": "elimination from an adsorbed fragment, as the face changes (reaction: CH₃* + H* → CH₂* + H₂(g); crystal: 4H-SiC; cover of the other sites: H; site: an atom of a step's edge and a top atom bonded to it)", "what_changes": "the face", "here": "(0001) with bilayer steps, at an atom of a step's edge and a top atom bonded to it (C–CH₃ and Si–H)"}], "method": {"slab": "The slab has 6 atomic layers, and was built at the bulk's r²SCAN+rVV10 lattice constants. Its lowest two layers are held, as is the underside's ending of H. The top's reconstruction and cover were chosen, and weren't tested against others. For this record DFT relaxed all but the 96 held atoms of the slab's 227 (Si₈₀C₈₁H₆₆), in a periodic cell of 12.30 by 21.30 Å at 90° (2.62 nm²) that is 22.5 Å high.", "dft": "Plane-wave PAW DFT in our DFT code, with a cutoff of 510 eV (around which the plane waves fade out), the single k-point (0.25, 0.25), Gaussian smearing of 0.02 eV and a dipole correction. Each gas is one molecule in a box, at the same cutoff. Structures were converged on r²SCAN+rVV10's own forces, to 0.03 eV/Å unless a doubt says otherwise, by our optimiser, in which a learned potential only chooses the next point. Each energy is then a single point with a search for lower electronic states, magnetic ones included. The values in HSE06-D3(BJ), rev-vdW-DF2, RPBE and ωB97M-V are such single points on r²SCAN+rVV10's structures, and not those methods' own minima or saddles. RPBE has no dispersion term, so can put a state that dispersion binds, as it does a large adsorbed molecule, far too high.", "search": "Paths were searched with the potential PET-MAD (PET-MAD-S 1.6, learned from r²SCAN without spin), with D3(BJ) added. From 6 choices of reacting atoms it relaxed 95 poses with the bonds half made, tried to climb from 2 of them to saddles, and drove the bonds from 10 other starts, and found 10 paths, repeats included. The choices were of these sorts: the group's H leaves with the other site's H; the group's H leaves with the other site's H, and its C atom bonds to that site. One of the lowest paths was then tried in DFT. Each saddle has a negative curvature in DFT, and was followed down on both sides. A lower path, or another reaction altogether, may exist.", "clusters": "A value “on a cluster” is the slab's in ωB97M-V, plus the named method's less ωB97M-V's on C4H12Si, which is cut from each structure around the reacting atoms, with H on its 7 cut bonds. A gas is its own cluster. Those runs are our DFT code's, all-electron and scalar-relativistic, with the functionals in x2c-TZVPPall with added diffuse functions, and with no counterpoise correction. CCSD(T) is on restricted Hartree–Fock orbitals, with a frozen core and frozen natural orbitals, in x2c-TZVPPall, and MP2 adds the step to x2c-QZVPPall with diffuse functions, without extrapolating. Whatever the cluster leaves out, such as most of a molecule's binding by dispersion, stays the hybrid's. As a test of the cut, the change from r²SCAN+rVV10 to ωB97M-V in the barrier differs by 0.05 eV between cluster and slab, or 1% of that value.", "zero_point_terms": "They are harmonic, from the vibrations of 10 atoms at and around the reacting bonds, with all the others held. Each is for r²SCAN+rVV10's own states, and needn't suit a method whose value is between others."}, "known_errors": ["This sort of step hasn't been checked against measurements. Where 17 of our saddles' energies from the gas were set against experiments, mostly for small molecules on silicon and metals, r²SCAN+rVV10 was off by 0.38 eV on average (70% of their mean size), and too low in 16. On the same structures the error was 0.30 eV (55%) in rev-vdW-DF2, 0.28 eV (51%) in RPBE.", "In 94 random steps of this kind, a second search with two to four times the tries found a path more than 0.1 eV lower, or one with no barrier, in 6, where barriers averaged 1.0 eV. Six slower ones hadn't ended, and neither search can find a mechanism that wasn't among its routes.", "On our structures, mostly of non-metals, VASP's single points repeated 133 of r²SCAN+rVV10's barriers to 0.008 eV on average (1% of their mean size), and 159 reaction energies to 0.012 eV (1%). A finer k-mesh moved such values by under 0.01 eV on average (under 1%), and by 0.17 eV at most.", "Energies are electronic ones, extrapolated to no smearing, with no zero-point, thermal or entropy terms and no spin–orbit coupling. They hold for this slab and coverage, and the slab's size wasn't varied for this case."], "reacting_bonds": {"site_and_mechanism": "the group's H leaves with the other site's H, and its C atom bonds to that site", "bonds_to_form": ["H227–H223", "C224–Si15"], "bonds_to_break": ["C224–H227", "Si15–H223"]}, "outcome": "One saddle was found on the path.", "values": [{"quantity": "barrier", "definition": "The energy of the saddle less that of the surface before the step.", "eV": {"r²SCAN+rVV10": 3.47, "CCSD(T) on a cluster": 3.83, "HSE06-D3(BJ)": 3.55, "rev-vdW-DF2": 3.41, "RPBE": 3.37, "ωB97M-V": 3.76}, "agreement": "The slab's 4 methods with dispersion span 0.35 eV, or 10% of r²SCAN+rVV10's value.", "zero_point_term_to_add_eV": {"r²SCAN+rVV10": -0.17}}, {"quantity": "reverse barrier", "definition": "The energy of the saddle less that of the path's end.", "eV": {"r²SCAN+rVV10": 1.16, "CCSD(T) on a cluster": 1.41, "HSE06-D3(BJ)": 1.17, "rev-vdW-DF2": 1.23, "RPBE": 1.33, "ωB97M-V": 1.37}, "agreement": "The slab's 4 methods with dispersion span 0.21 eV, or 18% of r²SCAN+rVV10's value.", "zero_point_term_to_add_eV": {"r²SCAN+rVV10": 0.05}}, {"quantity": "reaction energy", "definition": "The energy of the products apart less that of the surface before the step. It's negative where the step releases energy. The surface after was relaxed from this path's end, and may not be in its lowest form.", "eV": {"r²SCAN+rVV10": 2.35, "CCSD(T) on a cluster": 2.47, "HSE06-D3(BJ)": 2.44, "rev-vdW-DF2": 2.23, "RPBE": 2.0, "ωB97M-V": 2.44}, "agreement": "The slab's 4 methods with dispersion agree on the sign, and span 0.21 eV, or 9% of r²SCAN+rVV10's value. RPBE, without dispersion, has the same sign as r²SCAN+rVV10.", "zero_point_term_to_add_eV": {"r²SCAN+rVV10": -0.27}}, {"quantity": "reaction energy before anything leaves", "definition": "The energy of the path's end less that of the surface before the step.", "eV": {"r²SCAN+rVV10": 2.32, "CCSD(T) on a cluster": 2.42, "HSE06-D3(BJ)": 2.38, "rev-vdW-DF2": 2.19, "RPBE": 2.04, "ωB97M-V": 2.39}, "agreement": "The slab's 4 methods with dispersion agree on the sign, and span 0.20 eV, or 9% of r²SCAN+rVV10's value. RPBE, without dispersion, has the same sign as r²SCAN+rVV10.", "zero_point_term_to_add_eV": {"r²SCAN+rVV10": -0.22}}, {"quantity": "desorption energy of what leaves", "definition": "The energy of the products apart less that of the path's end. It includes the surface's relaxation afterwards, and no barrier to it was searched for.", "eV": {"r²SCAN+rVV10": 0.03, "CCSD(T) on a cluster": 0.05, "HSE06-D3(BJ)": 0.06, "rev-vdW-DF2": 0.04, "RPBE": -0.04, "ωB97M-V": 0.06}, "agreement": "The slab's 4 methods with dispersion agree on the sign, and span 0.03 eV.", "zero_point_term_to_add_eV": {"r²SCAN+rVV10": -0.05}}], "rate_constants": {"about": "log₁₀ of rates in s⁻¹ over one saddle at one site, by harmonic transition-state theory. Each takes its method's energies, and r²SCAN+rVV10's quantum vibrations of the atoms that the zero-point terms cover, with those under 50 cm⁻¹ raised to that. The spread is that of the methods with dispersion. It isn't the whole error, since tunnelling, other paths, anharmonic motion and the other atoms' entropy are left out. None is given where a barrier is too low for the theory, or from a molecule that the method binds by under 3kT. They haven't been checked against measurements, and aren't rates of growth or etching.", "tables": [{"of": "From the surface before the step over the saddle.", "rates": [{"celsius": 1100, "log10_per_second": {"r²SCAN+rVV10": 0.8, "CCSD(T) on a cluster": -0.5, "HSE06-D3(BJ)": 0.6, "rev-vdW-DF2": 1.1, "RPBE": 1.2, "ωB97M-V": -0.2}, "spread_in_decades": 1.6}, {"celsius": 1350, "log10_per_second": {"r²SCAN+rVV10": 2.8, "CCSD(T) on a cluster": 1.6, "HSE06-D3(BJ)": 2.5, "rev-vdW-DF2": 2.9, "RPBE": 3.1, "ωB97M-V": 1.9}, "spread_in_decades": 1.3}, {"celsius": 1600, "log10_per_second": {"r²SCAN+rVV10": 4.2, "CCSD(T) on a cluster": 3.2, "HSE06-D3(BJ)": 4.0, "rev-vdW-DF2": 4.3, "RPBE": 4.5, "ωB97M-V": 3.4}, "spread_in_decades": 1.1}]}]}, "states": {"about": "All of these are r²SCAN+rVV10's, unless a key names another method. An atom's number is its place in the cell, and a bonded neighbour is any atom within about 1.3 times the sum of the covalent radii, which at a saddle can be a mere contact. Energies count from the surface before the step, with any arriving gas far away. An imaginary wavenumber is from DFT's curvature along a direction that the optimiser's model gave, so its size is a lower limit. Stiff vibrations are the harmonic ones above 1300 cm⁻¹, of the atoms around the reacting bonds alone. Bader's charges are left out where their basins were doubtful, and on a slab with covalent bonds between like atoms, where their signs can mislead. Löwdin's are on another scale, and are too positive by the electrons that their orbitals miss, as their mean shows. A slab's gap and edges are those of the whole thin slab at its k-points, surface states and underside included, so they aren't the material's own. Those points omit Γ, so they can overstate even the slab's gap, and serve only to compare states. Where a molecule has no bound empty level, its LUMO is a state of its box. The dipole is the whole cell's, and is positive where its positive end is on top.", "in_order": [{"state": "the surface before the step", "is": "a minimum", "energy_eV": 0.0, "lengths_Å": {"H227–H223": 3.16, "C224–Si15": 2.7, "C224–H227": 1.09, "Si15–H223": 1.49}, "stiff_vibrations_per_cm": [1404, 1485, 1500, 2167, 3014, 3020, 3092, 3123], "bonded_neighbours_Å": {"Si15": "H223 1.49, C27 1.87, C30 1.88, C31 1.88", "H223": "Si15 1.49", "C224": "H227 1.09, H225 1.09, H226 1.09, C30 1.56", "H227": "C224 1.09"}, "loewdin_charges_e": {"Si15": 0.98, "H223": -0.11, "C224": -0.44, "H227": 0.18, "mean of all atoms": 0.04}, "gap_eV": {"r²SCAN+rVV10": 3.36, "HSE06-D3(BJ)": 3.98}, "band_edges_from_the_vacuum_eV": {"r²SCAN+rVV10": {"highest_filled": -5.92, "lowest_empty": -2.56}, "HSE06-D3(BJ)": {"highest_filled": -6.31, "lowest_empty": -2.32}}, "dipole_e_Å": -2.35}, {"state": "the path's start", "is": "a minimum", "energy_eV": 0.0, "lengths_Å": {"H227–H223": 2.36, "C224–Si15": 2.72, "C224–H227": 1.09, "Si15–H223": 1.49}}, {"state": "the saddle", "is": "a saddle", "energy_eV": 3.47, "lengths_Å": {"H227–H223": 0.93, "C224–Si15": 2.01, "C224–H227": 1.77, "Si15–H223": 1.81}, "angles_deg": {"C224–H227–H223": 152, "Si15–H223–H227": 66, "H227–C224–Si15": 52, "H223–Si15–C224": 87}, "imaginary_wavenumber_per_cm": 1141, "stiff_vibrations_per_cm": [1438, 1768, 2147, 3048, 3054, 3152], "bonded_neighbours_Å": {"Si15": "H227 1.66, H223 1.81, C30 1.82, C31 1.86, C27 1.90, C224 2.01", "H223": "H227 0.93, Si15 1.81", "C224": "H225 1.08, H226 1.09, C30 1.58, Si15 2.01", "H227": "H223 0.93, Si15 1.66"}, "loewdin_charges_e": {"Si15": 1.21, "H223": -0.05, "C224": -0.56, "H227": 0.19, "mean of all atoms": 0.04}, "gap_eV": {"r²SCAN+rVV10": 2.6, "HSE06-D3(BJ)": 3.21}, "dipole_e_Å": -2.26}, {"state": "the path's end", "is": "a minimum", "energy_eV": 2.32, "lengths_Å": {"H227–H223": 0.74, "C224–Si15": 1.85, "C224–H227": 3.19, "Si15–H223": 3.61}, "stiff_vibrations_per_cm": [1443, 3043, 3071, 3174, 4393], "bonded_neighbours_Å": {"Si15": "C224 1.85, C31 1.86, C30 1.86, C27 1.88", "H223": "H227 0.74", "C224": "H226 1.08, H225 1.09, C30 1.58, Si15 1.85", "H227": "H223 0.74"}, "loewdin_charges_e": {"Si15": 1.05, "H223": 0.04, "C224": -0.5, "H227": 0.03, "mean of all atoms": 0.04}, "gap_eV": {"r²SCAN+rVV10": 3.1, "HSE06-D3(BJ)": 3.74}, "dipole_e_Å": -2.29}, {"state": "the surface after the step", "is": "a minimum", "lengths_Å": {"C224–Si15": 1.85}, "stiff_vibrations_per_cm": [1444, 3044, 3074, 3181], "bonded_neighbours_Å": {"Si15": "C224 1.85, C31 1.86, C30 1.86, C27 1.88", "C224": "H226 1.08, H225 1.09, C30 1.58, Si15 1.85"}, "loewdin_charges_e": {"Si15": 1.05, "C224": -0.5, "mean of all atoms": 0.04}, "gap_eV": {"r²SCAN+rVV10": 3.1, "HSE06-D3(BJ)": 3.73}, "band_edges_from_the_vacuum_eV": {"r²SCAN+rVV10": {"highest_filled": -5.65, "lowest_empty": -2.55}, "HSE06-D3(BJ)": {"highest_filled": -6.04, "lowest_empty": -2.3}}, "dipole_e_Å": -2.29}, {"state": "the leaving gas", "is": "a molecule of H₂", "lengths_Å": {"H227–H223": 0.74}, "stiff_vibrations_per_cm": [4430], "bonded_neighbours_Å": {"H223": "H227 0.74", "H227": "H223 0.74"}, "loewdin_charges_e": {"H223": 0.04, "H227": 0.04, "mean of all atoms": 0.04}, "homo_lumo_gap_eV": {"r²SCAN+rVV10": 10.91, "HSE06-D3(BJ)": 11.49}}]}, "structures": {"about": "Positions in Å of the reacting groups and the atoms that hold them, with the vacuum along +z. The slab is periodic in its plane, so two bonded atoms may be printed a cell apart. The minima and saddles are r²SCAN+rVV10's.", "the path's start": "Si15 6.15 8.72 12.75; C27 6.15 6.96 12.11; C30 4.61 9.65 12.21; C31 7.68 9.62 12.13; H223 6.16 8.71 14.24; C224 4.57 10.90 13.15; H225 5.33 11.64 12.91; H226 3.61 11.42 13.12; H227 4.73 10.58 14.18", "the saddle": "Si15 6.13 8.82 12.67; C27 6.17 6.99 12.15; C30 4.58 9.60 12.13; C31 7.71 9.62 12.12; H223 6.31 8.36 14.41; C224 5.18 10.46 13.32; H225 5.61 11.42 13.07; H226 4.47 10.57 14.14; H227 6.01 9.23 14.28", "the path's end": "Si15 6.17 8.81 12.64; C27 6.16 6.98 12.20; C30 4.57 9.62 12.13; C31 7.73 9.63 12.06; H223 6.34 7.52 16.01; C224 5.23 10.17 13.46; H225 5.75 11.13 13.42; H226 4.59 10.08 14.34; H227 6.07 8.19 15.81"}, "run_times": ["relaxations with the learned potential PET-MAD and D3(BJ) (227 atoms): 56 s on 8 vCPUs (Intel Xeon).", "search for the step's paths with the learned potential PET-MAD and D3(BJ) (227 atoms): 1,169 s on 16 vCPUs (AMD EPYC).", "r²SCAN+rVV10 relaxation in our DFT code, with the learned potential PET-MAD choosing the steps, 2 runs (225 to 227 atoms): 105 to 481 s each on 16 vCPUs (Intel Xeon).", "r²SCAN+rVV10 single point in our DFT code, with a search for lower electronic states, 6 runs (225 to 227 atoms): 165 to 670 s each on 16 vCPUs (AMD EPYC, Intel Xeon, Intel Xeon 6975P-C).", "r²SCAN+rVV10 search for saddles and their ends in our DFT code, with the learned potential PET-MAD choosing the steps (227 atoms): 4,469 s on 16 vCPUs (AMD EPYC).", "r²SCAN+rVV10 relaxation of a molecule in our DFT code, with the learned potential PET-MAD choosing the steps (2 atoms): 38 s on 8 vCPUs (Intel Xeon).", "r²SCAN+rVV10 single point of a molecule in our DFT code, with a search for lower electronic states (2 atoms): 57 s on 8 vCPUs (Intel Xeon).", "rev-vdW-DF2 single point of a molecule in our DFT code, with a search for lower electronic states (2 atoms): 31 s on 8 vCPUs (Intel Xeon).", "RPBE single point of a molecule in our DFT code, with a search for lower electronic states (2 atoms): 19 s on 8 vCPUs (Intel Xeon).", "HSE06-D3(BJ) single point of a molecule in our DFT code, with a search for lower electronic states (2 atoms): 29 s on 8 vCPUs (Intel Xeon).", "ωB97M-V single point of a molecule in our DFT code, with a search for lower electronic states (2 atoms): 92 s on 8 vCPUs (Intel Xeon).", "rev-vdW-DF2 single point in our DFT code, with a search for lower electronic states (227 atoms): 150 s on 16 vCPUs (Intel Xeon).", "RPBE single point in our DFT code, with a search for lower electronic states (227 atoms): 109 s on 16 vCPUs (Intel Xeon).", "HSE06-D3(BJ) single point in our DFT code, with a search for lower electronic states (227 atoms): 1,278 s on 16 vCPUs (Intel Xeon).", "a run of our DFT code that needed more memory, 2 runs (225 to 227 atoms): 1,300 to 2,186 s each on 16 vCPUs (AMD EPYC, Intel Xeon).", "ωB97M-V single point in our DFT code, with a search for lower electronic states (227 atoms): 1,450 s on 32 vCPUs (AMD EPYC).", "rev-vdW-DF2 single points on 3 structures in our DFT code, with a search for lower electronic states (227 atoms): 280 s on 16 vCPUs (AMD EPYC).", "RPBE single points on 3 structures in our DFT code, with a search for lower electronic states (227 atoms): 237 s on 16 vCPUs (AMD EPYC).", "HSE06-D3(BJ) single points on 3 structures in our DFT code, with a search for lower electronic states (227 atoms): 2,825 s on 16 vCPUs (AMD EPYC).", "ωB97M-V single points on 3 structures in our DFT code, with a search for lower electronic states (227 atoms): 12,522 s on 32 vCPUs (Intel Xeon).", "r²SCAN+rVV10 force constants by finite differences in our DFT code, 4 runs (225 to 227 atoms): 1,168 to 1,636 s each on 16 vCPUs (AMD EPYC, Intel Xeon).", "r²SCAN+rVV10 force constants by finite differences in our DFT code (2 atoms): 78 s on 8 vCPUs (Intel Xeon).", "single points of a molecule or a capped cluster in HSE06-D3(BJ), ωB97M-V, r²SCAN+rVV10, in a triple-zeta basis, in our DFT code, 5 runs (2 to 17 atoms): 4 to 13 s each on 8 vCPUs (Intel Xeon).", "CCSD(T) of a molecule or a capped cluster in a triple-zeta basis, with MP2 in a quadruple-zeta one, in our DFT code, 5 runs (2 to 17 atoms): 3 to 87 s each on 8 vCPUs (Intel Xeon)."]}